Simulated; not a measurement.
{"formula": "WCo3", "space_group": "P-6m2", "property": "orbital make-up of the electronic states", "method": {"name": "r²SCAN, with Löwdin's projections of the states", "program": "our DFT code", "known_error": "In our tests on 61 crystals, our DFT code and VASP agreed within 0.05 eV on a centre and 1 point on a share nine times in ten, but another choice of orbitals often changes a share by 10 to 60% of itself, and typically moves a centre by 0.1 eV, or by 0.3 for an early metal's d and 0.7 for a metal's p."}, "notes": ["Our DFT code projects the states on free atoms' orbitals, made orthogonal by Löwdin's method, and our own script averages over energy, so counts and shares are approximate.", "A shell's centre is the mean energy of the middle 80% of its filled states, over all its element's atoms, and its marks are the means around their 10% and 90% points. Its count includes its share of the bonds, so a formally empty shell has one too.", "Energies are from the Fermi level, and states are counted down to −12 eV, or −17 for W 5d. A shell may have gaps between its marks, so its centre is a mean and needn't be a level. Weight in a distant band can pull a mark far out, and the centre too.", "Densities of states are of both spins, and are converged to about 5%, except beside narrow peaks and in dips. Those at the Fermi level are averaged over about 0.1 eV, so beside a steep edge they take in its tail.", "The rest of the states lies in shells that aren't named, such as most elements' outer s, or in no orbital, as between the atoms. Most metals' empty p shells aren't projected on, so their neighbours' counts and shares take in part of that weight.", "These states are calculated without spin–orbit coupling, which would split W 5d.", "The remaining notes are on the crystal's structure and ground state.", "r²SCAN can give a metal moments that are too large, or that the real one lacks, and can choose the wrong order."], "values": {"filled_shells": {"W 5d": {"electrons_per_atom": 5.1, "centre_eV": -3.22, "lower_mark_eV": -5.6, "upper_mark_eV": -0.7}, "Co 3d": {"electrons_per_atom": 7.8, "centre_eV": -2.52, "lower_mark_eV": -4.6, "upper_mark_eV": -0.7}}, "states_at_the_fermi_level_per_eV_per_atom": 0.93, "mean_states_per_eV_per_atom_in_ranges_from_the_fermi_level": {"−1.5 to 0 eV": 1.29, "−0.3 to 0 eV": 0.96, "0 to 0.3 eV": 0.84, "0 to 1.5 eV": 1.01}, "shares_at_the_fermi_level_percent": {"Co 3d": 71, "W 5d": 17, "the rest": 13}, "states_at_the_fermi_level_per_eV_per_atom_of_its_element": {"W 5d": 0.62, "Co 3d": 0.87}}, "structure": {"cell": {"a": 2.624, "c": 8.227}, "sites": [["W", "1a", 0, 0, 0], ["Co", "1b", 0, 0, 0.5], ["Co", "2h", "1/3", "2/3", 0.2674]], "relaxed_in": "r²SCAN", "starting_structure": "an ordered model of a disordered alloy, made by putting other elements into a structure from the Materials Project or the Crystallography Open Database and relaxing it with the learned potential PET-OMat"}, "ground_state": {"method": "r²SCAN", "program": "our DFT code", "energy_above_hull_meV_per_atom": 305, "magnetic_order": "antiferromagnetic"}, "notes_on_the_results": {"notes": ["Within 1.5 eV of the Fermi level the density of states, per eV and atom and averaged over about 0.1 eV, is highest (1.74) at the lower end of that range. Within 1.5 eV of the Fermi level it is lowest (0.83) at +0.20 eV.", "The remaining notes are on the crystal's structure and ground state.", "Another structure of this formula, a measured one (COD 1524836) in space group P6_3/mmc, lies 217 meV per atom below the crystal."]}, "run_times": {"this_property": ["Our DFT code, r²SCAN single point with density of states (8 atoms, 675 k-points, 3,364-point k-mesh for the density of states, spin-polarised): 33 s on 16 vCPUs (AMD EPYC)."]}}